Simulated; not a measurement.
{"formula": "HoMnO3", "space_group": "P6_3cm", "property": "the elastic constants, and the bulk, shear and Young's moduli", "method": {"name": "small strains, starting from the crystal as relaxed in BLYP", "program": "our DFT code", "run_in": "BLYP", "as_run": ["Our DFT code strained the relaxed crystal, in BLYP."], "in_general": "The cell is strained slightly along each independent direction, its atoms are relaxed, and the elastic constants are read from the stresses, in the ground state's own method and magnetic order. The moduli are Hill's means for a dense polycrystal at 0 K. They say how a perfect crystal gives at first, and nothing of when it yields or breaks. Our DFT code, VASP or ABINIT gives the forces and stresses, and our own scripts fit the constants to them. Outside our DFT code they also relax the atoms, and they correct VASP's stress for its cutoff.", "caveats": ["Our PAW files hold the 4f electrons of Ho in the core, as those of a trivalent ion, so its 4f moments and levels are left out unless a method treats that shell by name."]}, "notes": ["Our DFT code strained the relaxed crystal, in BLYP."], "values": {"bulk_modulus_in_GPa": 148, "shear_modulus_in_GPa": 73, "Young's_modulus_in_GPa": 187}, "structure": {"cell": {"a": 6.193, "c": 11.576}, "sites": [["Ho", "2a", 0, 0, 0], ["Ho", "4b", "1/3", "2/3", 0.0458], ["Mn", "6c", 0.3339, 0, 0.2762], ["O", "2a", 0, 0, 0.2997], ["O", "4b", "1/3", "2/3", 0.2563], ["O", "6c", 0.3065, 0, 0.1128], ["O", "6c", 0.3598, 0, 0.439]], "relaxed_in": "BLYP", "starting_structure": "a measured one from the Crystallography Open Database"}, "notes_on_the_results": {"notes": ["Elastic constants in GPa (atoms relaxed under strains of about 1%, x along a and y in the plane of a and b, averaged over magnetic domains): C₁₁ = 209, C₁₂ = 91.7, C₁₃ = 115, C₃₃ = 298, C₄₄ = 91.2.", "A polycrystal, by Hill's mean: bulk modulus 148 GPa, shear modulus 72.7 GPa, Young's modulus 187 GPa, Poisson's ratio 0.29."]}, "run_times": {"this_calculation": ["Our DFT code, BLYP relaxation in a fixed cell for the elastic constants, 9 runs (30 atoms, 128 k-points, spin-polarised): from 6.0 min (6 steps) to 24 min (11 steps) on 16 vCPUs, summing to 2.0 h."]}}